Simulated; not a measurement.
{"formula": "Pt2NiGe", "space_group": "Fmmm", "property": "relaxed structure and formation energy", "method": {"name": "r²SCAN", "program": "our DFT code", "known_error": "On alloys and other crystals with few anions or none in our tests, it missed measured formation enthalpies by 0.05 eV per atom and volumes by 1.5% on average."}, "notes": ["A learned potential took the relaxation's first steps, and DFT finished it. No distortion of lower symmetry was looked for, except any that an order of spins or orbitals brings, so the crystal may be unstable against one.", "The values with spin–orbit coupling rest on a further run, with no atom moved. All the others leave it out. In our tests on six compounds, our DFT code and VASP differed by 0.01 eV per atom on average in the coupling's effect on the formation energy.", "The hull is built from a list of measured and predicted phases of these elements, in the same method. Most of those were relaxed by a learned potential and then loosely by DFT, which in a few left the potential's cell as it was.", "In our tests the cohesive energies of 22 transition metals missed by 0.4 eV per atom on average, and a compound carries its elements' errors in proportion.", "The states at the Fermi level are averaged over about 0.1 eV.", "A label such as Pt1 counts that element's sites, in the structure's order.", "The formation energy is relative to fcc Pt, ferromagnetic fcc Ni and diamond Ge.", "Our list of phases has no other structure of this formula, so none was compared."], "values": {"formation_energy_eV_per_atom": -0.316, "energy_above_hull_meV_per_atom": 16, "cohesive_energy_eV_per_atom": 5.29, "band_gap_eV": 0.0, "states_at_fermi_level_per_eV_per_atom": 0.25, "unenhanced_sommerfeld_coefficient_mJ_per_K2_per_mol_of_atoms": 0.59, "density_g_per_cm3": 15.6, "volume_Å3_per_atom": 13.87, "magnetic_order": "none", "formation_energy_with_spin_orbit_eV_per_atom": -0.294, "band_gap_with_spin_orbit_eV": 0.0, "states_at_fermi_level_with_spin_orbit_per_eV_per_atom": 0.24, "dimensions_of_bonding": 3, "is_polar": false, "nearest_neighbours_Å": {"Ni–Ge": 2.38, "Pt–Ge": 2.54}, "neighbours": {"Pt1": "4 Ge at 2.66 Å, 4 Ni at 2.72 Å and 4 Pt at 2.77 Å [distorted cuboctahedron]", "Pt2": "4 Ge (2 at 2.54 and 2 at 2.89 Å), 4 Ni (2 at 2.70 and 2 at 2.74 Å) and 5 Pt (4 at 2.77 and 1 at 2.89 Å)", "Ni": "2 Ge at 2.38 Å (101° apart) and 8 Pt (2 at 2.70, 4 at 2.72 and 2 at 2.74 Å)", "Ge": "2 Ni at 2.38 Å and 8 Pt (2 at 2.54, 4 at 2.66 and 2 at 2.89 Å)"}, "shortest_distances_of_other_pairs_Å": {"Ni–Ni": 3.04, "Ge–Ge": 3.67}, "lowest_mixture_of_other_formulas": [{"formula": "Pt2Ge", "space_group": "I4/mmm", "share_of_atoms": 0.562, "formation_energy_eV_per_atom": -0.428, "structure_is_by_analogy": true}, {"formula": "Ni3Pt", "space_group": "Pm-3m", "share_of_atoms": 0.25, "formation_energy_eV_per_atom": -0.09, "structure_is_from": "the Materials Project"}, {"formula": "NiPtGe", "space_group": "P4/nmm", "share_of_atoms": 0.188, "formation_energy_eV_per_atom": -0.371, "structure_is_by_analogy": true}], "energy_above_that_mixture_meV_per_atom": 16}, "structure": {"cell": {"a": 7.365, "b": 7.681, "c": 7.848}, "sites": [["Pt", "8f", 0.25, 0.25, 0.25], ["Pt", "8g", 0.1965, 0, 0], ["Ni", "8h", 0, 0.3024, 0], ["Ge", "8i", 0, 0, 0.2661]], "relaxed_in": "r²SCAN", "before_relaxation": {"source": "a calculated one from the Materials Project", "space_group": "Fmmm", "cell": {"a": 7.352, "b": 7.709, "c": 7.835}, "sites": [["Pt", "8f", 0.25, 0.25, 0.25], ["Pt", "8g", 0.1972, 0, 0], ["Ni", "8h", 0, 0.2993, 0], ["Ge", "8i", 0, 0, 0.2679]]}}, "notes_on_the_results": {"notes": ["The relaxed crystal is itself among the listed phases, one from the Materials Project, and the Materials Project or the COD lists a sample in its space group.", "No lower state came from starting with parallel or opposed spins.", "It has no gap, as the valence and conduction bands overlap, by at least 0.39 eV.", "With spin–orbit coupling it has no gap, as the valence and conduction bands overlap by at least 0.35 eV. Without it there is none, as they overlap by at least 0.39 eV. The two overlaps come from different k-points, so a change in them needn't all be the coupling's."]}, "run_times": {"relaxation_and_ground_state": ["Our DFT code, r²SCAN single point, 12 runs: from 8 s (8 atoms, 7×7×7 k-mesh, light settings) to 3.1 min (8 atoms, 7×7×7 k-mesh, spin-polarised, light settings) on 4 vCPUs, summing to 12 min.", "Our DFT code, r²SCAN single point (16 atoms, 150 k-points, spin-polarised, light settings): 7 s on one H100 GPU.", "Our DFT code, r²SCAN relaxation (8 atoms, 7×7×7 k-mesh, 5 steps): 49 s on 4 vCPUs (Intel Xeon 6975P-C).", "Our DFT code, r²SCAN single point with band energies, 2 runs (8 atoms, 432 k-points): 27 s (bands at 18 k-points) and 55 s (bands at 344 k-points) on 4 vCPUs.", "Our DFT code, r²SCAN single point with band energies (8 atoms, 432 k-points, bands at 1,025 k-points): 24 s on 16 vCPUs (Intel Xeon 6975P-C).", "Our DFT code, r²SCAN single point with density of states (8 atoms, 6×6×6 k-mesh, 12×12×12 k-mesh for the density of states): 21 s on 4 vCPUs (Intel Xeon 6975P-C).", "Our DFT code, r²SCAN+SOC single point with density of states (8 atoms, 6×6×6 k-mesh, 12×12×12 k-mesh for the density of states): 11 s on one H100 GPU.", "Our DFT code, r²SCAN+SOC single point with band energies (8 atoms, 6×6×6 k-mesh, bands at 12 k-points): 93 s on 4 vCPUs (Intel Xeon Platinum 8375C).", "Together these used 69 vCPU-minutes and 17 s of an H100."]}}